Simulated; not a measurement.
{"formula": "Cr3Ge", "space_group": "Pm-3n", "property": "lattice thermal conductivity", "of": {"temperature_K": 300}, "method": {"name": "the phonons' Boltzmann equation with three-phonon, four-phonon and isotope scattering but none by electrons or spins, and wave-like tunnelling between branches, on forces from r²SCAN", "program": "The DFT code, phono3py 4.13 and FourPhonon 1.3, with our own scripts for the force constants", "known_error": "In our test on six metals, against the lattice's part in published calculations that have the electrons' scattering, three came within 15% and three were about 2 to 4 times too high, and four carbides and nitrides that we checked for their high values were 4 to 9 times too high."}, "notes": ["The conductivity is a mean over directions, for the perfect lattice as it is at 0 K, whether or not that survives to this temperature.", "The force constants were fitted to the forces in 62 randomly displaced supercells, without the long-range forces of Born charges, which need a gap.", "In r²SCAN the crystal has no gap, or one of under 0.1 eV. Heat that electrons carry, which is most of a good metal's, is left out, and so is their scattering of phonons. In our test, InAs, InSb and black phosphorus, whose calculated gaps are under 0.1 eV, came within 13% of their measured conductivities. Cu, TiC and θ-TaN came within 15% of the lattice's part in published calculations that have that scattering, but W was 4 times as high. Al was about 2 to 3.5 times as high as published even without it. TiN, HfN, TaC and NbC, which were checked for their high values, were 4 to 9 times as high as published lattice parts.", "The strongest bonds set the cubic forces' share, which says little of a loosely held atom.", "The carriers' medians are weighted by the heat that each mode carries, and that of the free path needn't be the product of the other two. These medians follow whichever modes still carry the heat, so more scattering can raise them.", "Branches are counted from the lowest at each wavevector.", "The phonons' mesh has 1,331 wavevectors, and a listed mode's share of the heat is that of all its equivalent wavevectors together. The modes nearest Γ also stand for the longer waves that the mesh misses, so their shares, and those of the lowest frequencies, depend on the mesh.", "Tunnelling between branches is in the conductivity, and is left out of the shares of the heat and of the medians. Tunnelling isn't calculated again for any figure in grains, with one isotope or without four-phonon scattering.", "The grains' walls are taken to scatter every phonon.", "The heat capacity and the diffusivity too are the vibrations' alone.", "The supercells' electrons are smeared by 0.2 eV, which weakens any anomaly that comes from the Fermi surface.", "Wavevectors q are in the reciprocal axes of the conventional cell.", "The remaining notes are on the crystal's structure and ground state.", "r²SCAN puts the magnetic metals Cr, Fe and Co too low in energy beside many of their compounds, so one that has been made can seem unstable, most of all where that element is among its competing phases.", "r²SCAN can give a metal moments that are too large, or that the real one lacks, and can choose the wrong order."], "caution": "Some of these results are doubtful; see the notes after them.", "values": {"conductivity_W_per_m_K": 19, "isotopically_pure_conductivity_W_per_m_K": 21, "conductivity_in_100_nm_grains_W_per_m_K": 14, "lattice_thermal_diffusivity_mm2_per_s": 6.3, "isochoric_heat_capacity_MJ_per_m3_K": 2.96, "heat_carriers": {"median_free_path_nm": 26, "median_speed_km_per_s": 2.8, "median_lifetime_ps": 9.2, "percent_of_heat_capacity_that_carries_half_the_heat": 5.8}, "frequency_below_which_heat_is_carried_cm-1": {"50%": 136, "90%": 235}, "percent_of_heat_by_frequency_cm-1": {"0 to 25": 5, "25 to 50": 7, "50 to 75": 7, "75 to 100": 13, "100 to 125": 14, "125 to 150": 12, "150 to 175": 10, "175 to 200": 6, "200 to 225": 13, "225 to 250": 8, "over 250": 5}, "percent_of_heat_by_branch": {"1": 18, "2": 17, "3": 18, "4": 4, "5": 8, "6": 3, "7 to 24": 32}, "modes_that_carry_the_most_heat": [{"branch": 1, "at": "q = (1/11, 0, 0)", "equivalent_wavevectors": 6, "frequency_cm-1": 24, "speed_km_per_s": 3.7, "lifetime_ps": 90, "percent_of_heat": 2.3}, {"branch": 2, "at": "q = (1/11, 0, 0)", "equivalent_wavevectors": 6, "frequency_cm-1": 24, "speed_km_per_s": 3.7, "lifetime_ps": 90, "percent_of_heat": 2.3}, {"branch": 1, "at": "q = (1/11, 1/11, 0)", "equivalent_wavevectors": 12, "frequency_cm-1": 34, "speed_km_per_s": 3.7, "lifetime_ps": 45, "percent_of_heat": 1.9}, {"branch": 3, "at": "q = (2/11, 1/11, 0)", "equivalent_wavevectors": 24, "frequency_cm-1": 77, "speed_km_per_s": 5.4, "lifetime_ps": 11, "percent_of_heat": 1.6}, {"branch": 3, "at": "q = (1/11, 1/11, 0)", "equivalent_wavevectors": 12, "frequency_cm-1": 48, "speed_km_per_s": 5.2, "lifetime_ps": 18, "percent_of_heat": 1.6}, {"branch": 3, "at": "q = (1/11, 0, 0)", "equivalent_wavevectors": 6, "frequency_cm-1": 35, "speed_km_per_s": 5.5, "lifetime_ps": 26, "percent_of_heat": 1.4}, {"branch": 5, "at": "q = (4/11, 2/11, 1/11)", "equivalent_wavevectors": 48, "frequency_cm-1": 153, "speed_km_per_s": 4.3, "lifetime_ps": 8.1, "percent_of_heat": 1.4}, {"branch": 3, "at": "q = (3/11, 2/11, 1/11)", "equivalent_wavevectors": 48, "frequency_cm-1": 125, "speed_km_per_s": 4.8, "lifetime_ps": 6.6, "percent_of_heat": 1.4}], "heat_capacity_weighted_anharmonic_linewidth_percent_of_frequency": 0.33, "cubic_forces_at_classical_thermal_displacements_percent_of_harmonic": 14, "four_phonon_percent_of_heat_carrying_phonons_scattering": 11, "tunnelling_percent_of_conductivity": 2}, "structure": {"cell": {"a": 4.676}, "sites": [["Cr", "6c", 0.25, 0, 0.5], ["Ge", "2a", 0, 0, 0]], "relaxed_in": "r²SCAN", "starting_structure": "a calculated one from the Materials Project"}, "ground_state": {"method": "r²SCAN", "program": "dft", "energy_above_hull_meV_per_atom": 37, "magnetic_order": "antiferromagnetic"}, "notes_on_the_results": {"notes": ["The forces are those of the antiferromagnetic state that was calculated, at 0 K. Its spins then have less symmetry than the crystal, so the fit averages the force constants over their domains, and misses the harmonic forces by 14.6%. Heat that the spins carry is left out, and so is their scattering of phonons. That scattering would lower the lattice's part, above all where the spins are disordered.", "The conductivity would be 16% higher without four-phonon scattering, and 5% lower in the relaxation-time approximation.", "Our own correction for the longest sound waves, which phono3py's mesh samples poorly, gives 5% of the conductivity.", "A separate calculation of its harmonic spectrum, by frozen waves, found no imaginary mode at its own wavevectors.", "The remaining notes are on the crystal's structure and ground state.", "In its magnetic order, a distortion strains the crystal by up to 0.8% and shifts atoms by up to 0.01 Å, which is averaged out in the structure that is given."]}, "run_times": {"this_property": ["Drawing of randomly displaced supercells: 1 s on 4 vCPUs (AMD EPYC).", "r²SCAN single point, 66 runs (spin-polarised): from 55 s (24 atoms, 48 k-points) to 27 min (40 atoms, 128 k-points) on 16 vCPUs, summing to 4.7 h.", "phono3py and FourPhonon, phonon Boltzmann transport with three-phonon scattering and randomly sampled four-phonon processes, after a fit of force constants to given forces (8 atoms, 1,331 three-phonon q-points): 70 s on 16 vCPUs (AMD EPYC).", "Together these used 76 vCPU-hours."]}}